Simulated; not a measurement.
{"formula": "GdCBr", "space_group": "C2/m", "property": "band gap", "method": {"name": "HSE06, without phonons or spin–orbit coupling", "program": "dft", "known_error": "In our tests HSE06 left no gap in two magnets that are measured to have one of about 1 eV or more."}, "notes": ["The calculation keeps the crystal's symmetry, so it could miss a gap that needs orbitals or charges to order, or atoms to pair.", "The remaining notes are on the crystal's structure and ground state.", "Without a U, r²SCAN+rVV10 can turn an insulating oxide or halide with moments into a metal."], "caution": "The crystal's structure or ground state is in some doubt; see the notes after the results.", "values": {"band_gap_eV": 0.0}, "structure": {"cell": {"a": 7.034, "b": 3.83, "c": 9.974, "beta": 99.9}, "sites": [["Gd", "4i", 0.0906, 0, 0.35], ["C", "4i", 0.4124, 0, 0.4626], ["Br", "4i", 0.2978, 0, 0.8412]], "relaxed_in": "r²SCAN+rVV10", "starting_structure": "a calculated one from the Materials Project"}, "ground_state": {"method": "r²SCAN+rVV10", "program": "dft", "energy_above_hull_meV_per_atom": 0, "band_gap_eV": 0.0, "magnetic_order": "antiferromagnetic"}, "notes_on_the_results": {"notes": ["The valence and conduction bands overlap, by at least 0.54 eV.", "The remaining notes are on the crystal's structure and ground state.", "r²SCAN+rVV10 can choose the wrong magnetic order in a metal."]}, "run_times": {"this_property": ["HSE06 single point with band energies (12 atoms, 80 k-points, bands at 10 k-points, spin-polarised): 14 min on 16 vCPUs (AMD EPYC).", "HSE06 single point with band energies (12 atoms, 80 k-points, bands at 10 k-points, spin-polarised): 5.7 min on 32 vCPUs (AMD EPYC).", "PBEsol+U single point, 2 runs (12 atoms, 10 k-points, spin-polarised): 6 to 7 s each on 4 vCPUs (AMD EPYC).", "PBEsol+U search for the lowest filling of the orbitals (12 atoms, 10 k-points, spin-polarised, light settings): 29 s on 4 vCPUs (AMD EPYC).", "Together these used 6.8 vCPU-hours."]}}